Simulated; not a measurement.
{"formula": "Zr2CoPt9", "space_group": "P4/mmm", "property": "magnetic moments under pressure", "method": {"name": "r²SCAN, from cells of slightly less and more volume with the shape and atoms relaxed, at 0 K", "program": "dft", "known_error": "In our tests of r²SCAN on three strongly magnetic metals, the net moment's fall with pressure was within 12% of the measured one in two of them, but three times too small in YFe₂, and in 29 crystals whose d ln m/d ln V was 1 or more, another meta-GGA found no magnetic order in half, and typically differed by a factor of two in the rest."}, "notes": ["The values leave out spin–orbit coupling.", "The remaining notes are on the crystal's structure and ground state.", "r²SCAN puts the magnetic metals Cr, Fe and Co too low in energy beside many of their compounds, so one that has been made can seem unstable, most of all where that element is among its competing phases.", "r²SCAN can give a metal moments that are too large, or that the real one lacks, and can choose the wrong order."], "structure": {"cell": {"a": 3.985, "c": 11.873}, "sites": [["Zr", "2g", 0, 0, 0.3262], ["Co", "1a", 0, 0, 0], ["Pt", "1c", 0.5, 0.5, 0], ["Pt", "2e", 0, 0.5, 0.5], ["Pt", "2h", 0.5, 0.5, 0.3307], ["Pt", "4i", 0, 0.5, 0.1605]], "relaxed_in": "r²SCAN", "starting_structure": "a calculated one from the Alexandria database"}, "values": {"log_moment_slope_with_log_volume": 0.43, "hydrostatic_bulk_modulus_GPa": 238}, "ground_state": {"method": "r²SCAN", "program": "dft", "energy_above_hull_meV_per_atom": 7, "magnetic_order": "antiferromagnetic"}, "notes_on_the_results": {"notes": ["With 2% less and more volume (steps of 0.02 in ln V), and the shape and atoms relaxed, in the same magnetic order, the pressure changes by +5.01 and −4.53 GPa, which is a bulk modulus of 238 GPa. Each 1% of volume changes a by 0.34% and c by 0.32%.", "The integral of the spin density's size, which is 0.29 μB per atom, changes by −0.84% when squeezed and by +0.88% when stretched, so d ln m/d ln V is 0.43."]}, "run_times": {"this_property": ["r²SCAN relaxation in a fixed cell, 5 runs (24 atoms, 324 k-points, spin-polarised): from 2.4 min (4 steps) to 6.2 min (3 steps) on 16 vCPUs (Intel Xeon), summing to 17 min."]}}